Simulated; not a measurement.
{"formula": "Sr2Pt2In", "space_group": "Immm", "property": "Bader charges", "method": {"name": "r²SCAN, with Bader's analysis of the density", "program": "our DFT code", "known_error": "In our tests on over 100 crystals, our DFT code's and VASP's mean charges of an element differed by 0.01 e in the median, and by about 0.3 e at most, in perchlorates, where our DFT code's match a calculation with all the electrons."}, "notes": ["A Bader charge is not an oxidation state: in a salt it's usually smaller, and in an alloy it also counts how the atoms share the space.", "Our own script averages the atoms' charges, and gives any maximum of the density on a bond between two like atoms of a non-metal or metalloid to those atoms.", "Electrons between the atoms, as in an electride, count as an atom's unless the density has a maximum there.", "The values leave out spin–orbit coupling."], "caution": "The crystal's structure or ground state is in some doubt; see the notes after the results.", "values": {"mean_charges_e": {"Sr": 1.34, "Pt": -1.36, "In": 0.03}, "mean_basin_volumes_Å3": {"Sr": 19.5, "Pt": 30.3, "In": 26.4}}, "structure": {"cell": {"a": 4.508, "b": 5.949, "c": 9.403}, "sites": [["Sr", "4i", 0, 0, 0.302], ["Pt", "4g", 0, 0.2656, 0], ["In", "2b", 0, 0.5, 0.5]], "relaxed_in": "r²SCAN", "starting_structure": "a guess, made by putting other elements into a known structure and scaling its cell"}, "ground_state": {"method": "r²SCAN", "program": "our DFT code", "energy_above_hull_meV_per_atom": 42, "magnetic_order": "none"}, "notes_on_the_results": {"notes": ["The remaining notes are on the crystal's structure and ground state.", "The crystal lies 42 meV per atom above another structure of this formula, a measured one (COD 7222640) in space group C2/c."]}, "run_times": {"this_property": ["Our DFT code, r²SCAN single point with Bader charges (5 atoms, 784 k-points): 12 s on 4 vCPUs (AMD EPYC)."]}}